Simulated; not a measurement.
{"fragment": "SiBr2I2", "formula": "SiBr2I2", "face": "C54-TiSi₂(111)", "about": "Part of a network of reactions for the thermal atomic layer deposition of TiSi2 on itself. The slab was cut from the crystal at rev-vdW-DF2's lattice (a = 4.805, b = 8.267, c = 8.541 Å), and is 6.9 Å thick, with its lowest 42% of atoms held and Si outermost. In rev-vdW-DF2 it had the lowest surface energy of 26 endings of 9 low-index faces that aren't polar, each in its smallest cell, at chemical potentials midway between those of the film's equilibria with its two neighbouring solids. In rev-vdW-DF2's tests of this slab with Cl, CO and an adatom, a finer k-mesh than the energies' moved an energy of adsorption by up to 0.01 eV (1.1%), a wider cell (where the site was the same) by 0.006 eV (0.5%), and more held layers by 0.04 eV (3.5%), where the percentages are of those energies' mean size. The film is taken to be this form of the crystal, though it may grow in another, or be amorphous.", "method": "Plane-wave PAW DFT. rev-vdW-DF2 made the structures and vibrations, from starts that learned potentials proposed, and r²SCAN+rVV10, optB88-vdW and RPBE are single points on those structures. optB88-vdW is close kin to rev-vdW-DF2, so their agreement shows little, and RPBE has no dispersion, so it binds large fragments too weakly. A star marks what is adsorbed. Each fragment is alone in its cell on a clean face, where a film that grows is crowded and rough. Energies are electronic, with no zero-point energy unless they say so. The slab is Ti24Si48, with its lowest 30 atoms held, in a cell of 1.36 nm² by 25 Å, with a dipole correction. Its k-mesh is 2×2 shifted for structures and 3×3 for energies, which are extrapolated from a Gaussian smearing of 0.2 eV. Each energy had a search for lower electronic states. rev-vdW-DF2's also tested for a magnet, and the other methods have spin only where it found one. Free molecules and solids were relaxed in rev-vdW-DF2 too, in cells and meshes of their own, and each method has one cutoff for them and the slab. Atoms count as bonded within 1.22 times the sum of their covalent radii plus 0.1 Å, and hollows of different stacking aren't told apart. Wavenumbers are with the slab held still, so by the reduced mass the stretch of a bond to one of its atoms is too low, by up to about half where that atom is much the lighter.", "search": "The learned potential PET-MAD relaxed 112 starts, which were made by bringing the free molecule down onto the face, so a form that lies behind a barrier isn't among them. It then tried 96 changes to the lowest. Another learned potential relaxed 144 more starts. DFT relaxed 5 of the proposed structures.", "known_errors": ["Against 9 binding energies of H, O and small molecules on Ru, Rh and Ir, derived from measurements, the mean absolute error was 0.33 eV (29% of the mean size) in rev-vdW-DF2, 0.49 (43%) in r²SCAN+rVV10, 0.33 (29%) in optB88-vdW and 0.29 (25%) in RPBE. In rev-vdW-DF2, all of them were too strong. RPBE's error is mostly that of NH₃ and two alkanes, which it binds too weakly or not at all. In rev-vdW-DF2, 7 differences between them of over 0.2 eV (0.61 on average) were 25% off, and 100% had the right sign. So rev-vdW-DF2 missed our pass mark (0.2 eV and 25%, with differences under 50% off and 85% right in sign). Trends between faces are barely tested. No measured case had a halogen, a precursor or a large ligand, or was on Mo or a compound.", "A random 75 early fragments were searched again, about three times as hard and from another seed. In rev-vdW-DF2 that found a state over 0.1 eV lower (3% of a mean formation energy) in 6 of them, by at most 0.8 eV. The larger ones among them had had about 50 to 65 starts on PET-MAD, where later ones have 112."], "adsorption_energy_eV": {"reaction": "SiBr2I2(g) → SiBr2I2*", "rev-vdW-DF2": -0.68, "r²SCAN+rVV10": -0.64, "optB88-vdW": -0.76, "RPBE": 0.39, "range": "1.15 eV, 186% of their mean size (0.12 eV without RPBE)", "signs": "differ, but only by RPBE's"}, "formation_energy_eV": {"reaction": "2 HBr(g) + SiH4(g) + 2 HI(g) → SiBr2I2* + 4 H2(g)", "rev-vdW-DF2": -3.5, "r²SCAN+rVV10": -3.57, "optB88-vdW": -3.66, "RPBE": -2.08, "range": "1.58 eV, 49% of their mean size (0.16 eV without RPBE)", "signs": "agree"}, "desorption": {"about": "Whole, by detailed balance with an ideal gas, assuming that every collision sticks with no barrier, on 15 sites a nm². It may react sooner. The adsorbate's atoms vibrate harmonically on a rigid slab, with imaginary modes and those under 50 cm⁻¹ raised to that, which understates the entropy of what is loosely bound.", "°C": [200, 300, 400], "rev-vdW-DF2_zero_point_change_on_adsorbing_eV": 0.01, "free_energy_of_adsorption_at_10_Pa_eV": {"rev-vdW-DF2": [0.69, 0.96, 1.22], "r²SCAN+rVV10": [0.73, 1.0, 1.27], "optB88-vdW": [0.61, 0.88, 1.14]}, "log10_rate_constant_per_s": {"rev-vdW-DF2": [10.9, 12.0, 12.7], "r²SCAN+rVV10": [11.3, 12.3, 13.0], "optB88-vdW": [10.0, 11.2, 12.1], "range": [1.3, 1.1, 0.9]}, "unbound_at_this_structure_or_too_weakly_bound_for_a_rate_in": ["RPBE"]}, "in_rev-vdW-DF2": {"bonded": "I to 1 Ti", "bonds_to_the_slab_Å": {"I4–Ti(s)": [3.08]}, "own_bonds_Å": {"Br1–Si2": 2.23, "Si2–Br3": 2.23, "Si2–I4": 2.55, "Si2–I5": 2.46}, "bader_charge_e": -0.08, "bader_charges_e": {"Br1": -0.62, "Si2": 1.86, "Br3": -0.61, "I4": -0.31, "I5": -0.4}, "work_function_eV": {"clean": 4.68, "with_it": 4.47}, "d_band_centre_of_the_bonded_atoms_when_clean_eV": 1.13, "largest_move_of_a_slab_atom_Å": 0.13, "wavenumbers_cm-1": "10 16 18 32 37 42 68 73 90 98 104 162 351 413 447", "poses_and_their_eV_above_it_on_the_structures_mesh": [["I to 1 Ti", 0.0], ["I to 1 Si and 1 Ti", 0.07], ["no bond to the slab", 0.09]], "structure_Å": "Br1 0.00 0.00 2.91; Si2 2.03 0.68 3.53; Br3 2.41 0.14 5.65; I4 3.76 -0.50 2.08; I5 2.20 3.11 3.21; Ti(s) 3.07 -0.07 -0.89"}, "run_times": ["a search for a fragment's poses with the learned potential PET-MAD (77 atoms): 392 s on 16 vCPUs (AMD EPYC).", "relaxations with a learned potential, and not DFT (77 atoms): 24 s on one shared H100.", "rev-vdW-DF2 relaxation of a slab, 6 runs (72 to 77 atoms): 25 to 323 s each on 16 vCPUs (AMD EPYC, Intel Xeon).", "rev-vdW-DF2 single point on a slab, with a search for lower electronic states, 4 runs (72 to 77 atoms): 14 to 272 s each on 16 vCPUs (AMD EPYC).", "r²SCAN+rVV10 single point on a slab, with a search for lower electronic states, 2 runs (72 to 77 atoms): 85 to 99 s each on 16 vCPUs (AMD EPYC).", "optB88-vdW single point on a slab, with a search for lower electronic states, 2 runs (72 to 77 atoms): 27 to 35 s each on 16 vCPUs (AMD EPYC).", "RPBE single point on a slab, with a search for lower electronic states, 2 runs (72 to 77 atoms): 19 to 56 s each on 16 vCPUs (AMD EPYC, Intel Xeon).", "rev-vdW-DF2 force constants of an adsorbate by finite differences in the DFT code (77 atoms): 304 s on 16 vCPUs (AMD EPYC)."]}